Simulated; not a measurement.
{"formula": "Y6Bi5Te", "space_group": "C2/m", "property": "orbital make-up of the electronic states", "method": {"name": "r²SCAN+rVV10, with Löwdin's projections of the states", "program": "our DFT code", "known_error": "In our tests on 61 crystals, our DFT code and VASP agreed within 0.05 eV on a centre and 1 point on a share nine times in ten, but another choice of orbitals often changes a share by 10 to 60% of itself, and typically moves a centre by 0.1 eV, or by 0.3 for an early metal's d and 0.7 for a metal's p."}, "notes": ["Our DFT code projects the states on free atoms' orbitals, made orthogonal by Löwdin's method, and our own script averages over energy, so counts and shares are approximate.", "A shell's centre is the mean energy of the middle 80% of its filled states, over all its element's atoms, and its marks are the means around their 10% and 90% points. Its count includes its share of the bonds, so a formally empty shell has one too.", "Energies are from the Fermi level, and states are counted down to −17 eV. A shell may have gaps between its marks, so its centre is a mean and needn't be a level. Weight in a distant band can pull a mark far out, and the centre too.", "Densities of states are of both spins, and are converged to about 5%, except beside narrow peaks and in dips. Those at the Fermi level are averaged over about 0.1 eV, so beside a steep edge they take in its tail.", "The rest of the states lies in shells that aren't named, such as most elements' outer s, or in no orbital, as between the atoms. Most metals' empty p shells aren't projected on, so their neighbours' counts and shares take in part of that weight.", "The d shell of Y is wide enough to take in part of the neighbours' states, so its weight in the filled states and at the Fermi level can be too high.", "These states are calculated without spin–orbit coupling, which would split Bi 6p and Te 5p."], "structure": {"cell": {"a": 7.675, "b": 13.306, "c": 7.675, "beta": 109.44}, "sites": [["Y", "4i", 0.2476, 0, 0.7518], ["Y", "8j", 0.2478, 0.1682, 0.2481], ["Bi", "2a", 0, 0, 0], ["Bi", "4g", 0, 0.3345, 0], ["Bi", "4h", 0, 0.1669, 0.5], ["Te", "2d", 0, 0.5, 0.5]], "relaxed_in": "r²SCAN+rVV10", "starting_structure": "a calculated one from the Alexandria database"}, "values": {"filled_shells": {"Y 4d": {"electrons_per_atom": 2.0, "centre_eV": null, "lower_mark_eV": null, "upper_mark_eV": -1.1}, "Bi 6s": {"electrons_per_atom": 1.6, "centre_eV": -11.28, "lower_mark_eV": -11.6, "upper_mark_eV": -10.9}, "Bi 6p": {"electrons_per_atom": 3.9, "centre_eV": -2.74, "lower_mark_eV": -4.2, "upper_mark_eV": -1.6}, "Te 5s": {"electrons_per_atom": 1.7, "centre_eV": -12.57, "lower_mark_eV": -12.6, "upper_mark_eV": -12.0}, "Te 5p": {"electrons_per_atom": 4.6, "centre_eV": -4.24, "lower_mark_eV": -4.9, "upper_mark_eV": -2.7}}, "states_at_the_fermi_level_per_eV_per_atom": 0.21, "mean_states_per_eV_per_atom_in_ranges_from_the_fermi_level": {"−1.5 to 0 eV": 0.15, "−0.3 to 0 eV": 0.16, "0 to 0.3 eV": 0.26, "0 to 1.5 eV": 0.56}, "shares_at_the_fermi_level_percent": {"Y 4d": 81, "Bi 6p": 12, "Te 5p": 2, "the rest": 5}, "states_at_the_fermi_level_per_eV_per_atom_of_its_element": {"Y 4d": 0.33, "Bi 6s": 0.001, "Bi 6p": 0.06, "Te 5s": 0.001, "Te 5p": 0.039}}, "ground_state": {"method": "r²SCAN+rVV10", "program": "our DFT code", "energy_above_hull_meV_per_atom": 0, "magnetic_order": "none"}, "notes_on_the_results": {"notes": ["Part of Y 4d lies far down, among the s bands, which pull its lower mark down to −8.5 eV, and can pull its centre too, which comes out at −2.92 eV, so neither is given as a value.", "Within 1.5 eV of the Fermi level the density of states, per eV and atom and averaged over about 0.1 eV, is highest (1.05) at the upper end of that range. Within 1.5 eV of the Fermi level it is lowest (0.080) at −0.80 eV."]}, "run_times": {"this_property": ["Our DFT code, r²SCAN+rVV10 single point with density of states (12 atoms, 180 k-points, 1,089-point k-mesh for the density of states): 84 s on 16 vCPUs (AMD EPYC)."]}}